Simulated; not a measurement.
{"formula": "Ti4ZnC2Bi", "space_group": "P-6m2", "property": "orbital make-up of the electronic states", "method": {"name": "r²SCAN, with Löwdin's projections of the states", "program": "our DFT code", "known_error": "In our tests on 61 crystals, our DFT code and VASP agreed within 0.05 eV on a centre and 1 point on a share nine times in ten, but another choice of orbitals often changes a share by 10 to 60% of itself, and typically moves a centre by 0.1 eV, or by 0.3 for an early metal's d and 0.7 for a metal's p."}, "notes": ["Our DFT code projects the states on free atoms' orbitals, made orthogonal by Löwdin's method, and our own script averages over energy, so counts and shares are approximate.", "A shell's centre is the mean energy of the middle 80% of its filled states, over all its element's atoms, and its marks are the means around their 10% and 90% points. Its count includes its share of the bonds, so a formally empty shell has one too.", "In our tests against measurement (in arXiv:1505.05245 and arXiv:2007.11150), r²SCAN put the d states of Zn and Cd 1.6 to 3.2 eV too high.", "Energies are from the Fermi level, and states are counted down to −17 eV. A shell may have gaps between its marks, so its centre is a mean and needn't be a level. Weight in a distant band can pull a mark far out, and the centre too.", "Densities of states are of both spins, and are converged to about 5%, except beside narrow peaks and in dips. Those at the Fermi level are averaged over about 0.1 eV, so beside a steep edge they take in its tail.", "The rest of the states lies in shells that aren't named, such as most elements' outer s, or in no orbital, as between the atoms. Most metals' empty p shells aren't projected on, so their neighbours' counts and shares take in part of that weight.", "These states are calculated without spin–orbit coupling, which would split Bi 6p."], "structure": {"cell": {"a": 3.172, "c": 13.596}, "sites": [["Ti", "2g", 0, 0, 0.3233], ["Ti", "2h", "1/3", "2/3", 0.1615], ["Zn", "1a", 0, 0, 0], ["C", "2i", "2/3", "1/3", 0.2435], ["Bi", "1d", "1/3", "2/3", 0.5]], "relaxed_in": "r²SCAN", "starting_structure": "a calculated one from the Open Quantum Materials Database"}, "values": {"filled_shells": {"Ti 3d": {"electrons_per_atom": 2.9, "centre_eV": -2.33, "lower_mark_eV": -6.5, "upper_mark_eV": -0.3}, "Zn 3d": {"electrons_per_atom": 10.0, "centre_eV": -6.75, "lower_mark_eV": -6.9, "upper_mark_eV": -6.6}, "C 2p": {"electrons_per_atom": 3.4, "centre_eV": -3.6, "lower_mark_eV": -5.0, "upper_mark_eV": -2.8}, "Bi 6s": {"electrons_per_atom": 1.7, "centre_eV": -12.03, "lower_mark_eV": -14.6, "upper_mark_eV": -6.4}, "Bi 6p": {"electrons_per_atom": 3.5, "centre_eV": null, "lower_mark_eV": null, "upper_mark_eV": -1.6}}, "states_at_the_fermi_level_per_eV_per_atom": 0.54, "mean_states_per_eV_per_atom_in_ranges_from_the_fermi_level": {"−1.5 to 0 eV": 0.55, "−0.3 to 0 eV": 0.5, "0 to 0.3 eV": 0.51, "0 to 1.5 eV": 0.73}, "shares_at_the_fermi_level_percent": {"Ti 3d": 77, "Bi 6p": 8, "C 2p": 3, "Bi 6s": 1, "the rest": 10}, "states_at_the_fermi_level_per_eV_per_atom_of_its_element": {"Ti 3d": 0.83, "Zn 3d": 0.015, "C 2p": 0.066, "Bi 6s": 0.047, "Bi 6p": 0.34}}, "ground_state": {"method": "r²SCAN", "program": "our DFT code", "energy_above_hull_meV_per_atom": 94, "magnetic_order": "none"}, "notes_on_the_results": {"notes": ["Part of Bi 6p lies far down, among the s bands, which pull its lower mark down to −8.6 eV, and can pull its centre too, which comes out at −4.30 eV, so neither is given as a value.", "Within 1.5 eV of the Fermi level the density of states, per eV and atom and averaged over about 0.1 eV, is highest (1.23) at +0.75 eV. It stays above half of that from +0.38 to +0.93 eV. Within 1.5 eV of the Fermi level it is lowest (0.31) at the lower end of that range."]}, "run_times": {"this_property": ["Our DFT code, r²SCAN single point with density of states (8 atoms, 507 k-points, 2,880-point k-mesh for the density of states): 32 s on 4 vCPUs (AMD EPYC)."]}}